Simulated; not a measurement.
{"formula": "YIr", "space_group": "Pm-3m", "property": "Bader charges", "method": {"name": "r²SCAN, with Bader's analysis of the density", "program": "our DFT code", "known_error": "In our tests on over 100 crystals, our DFT code's and VASP's mean charges of an element differed by 0.01 e in the median, and by about 0.3 e at most, in perchlorates, where our DFT code's match a calculation with all the electrons."}, "notes": ["A Bader charge is not an oxidation state: in a salt it's usually smaller, and in an alloy it also counts how the atoms share the space.", "Our own script averages the atoms' charges, and gives any maximum of the density on a bond between two like atoms of a non-metal or metalloid to those atoms.", "Electrons between the atoms, as in an electride, count as an atom's unless the density has a maximum there.", "The values leave out spin–orbit coupling."], "caution": "The crystal's structure or ground state is in some doubt; see the notes after the results.", "values": {"mean_charges_e": {"Y": 1.7, "Ir": -1.7}, "mean_basin_volumes_Å3": {"Y": 13.6, "Ir": 26.3}}, "structure": {"cell": {"a": 3.417}, "sites": [["Y", "1a", 0, 0, 0], ["Ir", "1b", 0.5, 0.5, 0.5]], "relaxed_in": "r²SCAN", "starting_structure": "a measured one from the Crystallography Open Database"}, "ground_state": {"method": "r²SCAN", "program": "our DFT code", "energy_above_hull_meV_per_atom": 0, "magnetic_order": "antiferromagnetic", "kind_of_order_is_decided_in_this_method": false}, "notes_on_the_results": {"notes": ["The remaining notes are on the crystal's structure and ground state.", "The magnetic order is undecided, since the lowest states are too close to rank with confidence. DFT often gives a metal weak moments that the real one lacks, so this one's may not be real.", "In its magnetic order, a distortion strains the crystal by up to 0.9%, which is averaged out in the structure that is given."]}, "run_times": {"this_property": ["Our DFT code, r²SCAN single point with Bader charges (4 atoms, 2,744 k-points, spin-polarised): 29 s on 4 vCPUs (AMD EPYC)."]}}